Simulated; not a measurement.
{"material": "LaGa₂ on GaP(001)", "family": "metallic compounds on III–V and II–VI semiconductors", "design": {"semiconductor": "GaP", "face": "(001)", "contact": "LaGa2"}, "name": "LaGa₂ on GaP(001)", "semiconductor": "GaP", "semiconductor_face": "(001)", "contact": "LaGa2", "contact_structure": "relaxed from COD 8101139", "contact_space_group": "P6/mmm", "spin": "none, so any magnetic order is left out", "terminating_element": null, "segregated_element": null, "method": "Periodic cells of alternating semiconductor and contact, each with two interfaces and its own orientation of the contact, which takes the strain. The learned potential PET-MAD chose each cell's endings and arrangement. Our DFT code then relaxed all but the semiconductor's middle in r²SCAN (PAW, 480 eV). A barrier joins r²SCAN's Fermi level to the bulk's HSE06 band edges through the electrostatic potential in that middle, with spin–orbit coupling in the valence edge. It and the interface energy are means of the cell's two interfaces. The interface energy is against the bulk semiconductor and the strained contact, whose strain energy is the learned potential's, at the chemical potentials given, which are in the middle of any range that is left free, and against the pure element for any added atoms. That with no reservoir has each cell at the potentials that favour it least, of those that the two crystals allow. A relaxation has settled once its forces are under 0.12 eV/Å and the next step promises under 0.03 eV, or once they are under 0.35 eV/Å and two steps have gained under 0.03 eV.", "check_against_measurements": {"summary": "This method failed its comparison with measurements on such contacts. Against 47 published barriers of cleanly laid contacts on III–V crystals, nearly all pure metals and two on an antimony-covered face, it was 0.30 eV off (root mean square), and 0.19 eV too low on average. The difference between two contacts on one crystal was 0.22 eV off, which is worse than the 0.17 eV of predicting none, though the difference between two semiconductors under one metal did beat that. These compounds, the ordered alloys and interface energies are unchecked. So these values are this method's, and aren't known to be a real contact's.", "properties": {}}, "notes": ["every interface is clean and at 0 K; the search lets the outer 3 to 4 Å of each crystal mix, which for a reactive metal can take up most or all of the contact, as that may be only 11 Å thick", "the search is short and can miss the lowest arrangement, and the barriers have no image lowering or band bending", "the k-mesh is shifted to leave out the zone's centre, so states at a band's very edge aren't sampled; a negative barrier means that the Fermi level lies in the band, and its size is rough", "VASP supplied the band edges' small steps from the k-mesh to the true extrema, and the spin–orbit shift"], "caution": "Some of these results are doubtful; see the notes after them.", "electron_barrier_eV": 1.18, "hole_barrier_eV": 1.05, "hse06_band_gap_eV": 2.23, "interface_energy_J_per_m2": 0.17, "interface_energy_with_no_reservoir_J_per_m2": 1.1, "values_are": "means over the cells", "cells_without_a_result": 0, "barrier_standard_error_eV": 0.1, "barrier_standard_error_is": "from the 0.14 eV by which such a contact's cells usually scatter", "chemical_potentials_against_the_elements_eV": {"Ga": -0.53, "P": -0.53, "La": -1.42}, "cells": [{"contact_face": "(10-10)", "contact_strains_percent": [0.3, -4.0], "area_angstrom2": 74.3, "formula": "Ga64La17P44", "electron_barrier_eV": 1.21, "hole_barrier_eV": 1.03, "interface_energy_J_per_m2": 0.23, "rough_electron_barriers_at_the_semiconductors_upper_and_lower_faces_from_the_field_in_its_middle_eV": [1.29, 1.12], "depth_of_the_deepest_atom_whose_bonding_differs_from_the_bulks_angstrom": 4.1, "k_mesh": [4, 4, 1], "largest_force_eV_per_angstrom": 0.111, "relaxation_settled": true, "thickest_mixed_layer_angstrom": 2.6, "contact_atoms": 41, "contact_atoms_over_3.6_angstrom_from_the_semiconductors": 24, "structure_from_the_learned_potential": {"lattice_angstrom": [[3.854, 7.707, 0.0], [-7.707, 3.854, 0.0], [0.198, -2.581, 36.654]], "species": ["Ga", "Ga", "Ga", "Ga", "Ga", "Ga", "Ga", "Ga", "La", "La", "La", "La", "P", "P", "P", "P", "P", "Ga", "Ga", "Ga", "Ga", "Ga", "P", "P", "P", "P", "P", "Ga", "Ga", "Ga", "Ga", "Ga", "P", "P", "P", "P", "P", "Ga", "Ga", "Ga", "Ga", "Ga", "P", "P", "P", "P", "P", "Ga", "Ga", "Ga", "Ga", "Ga", "P", "P", "P", "P", "P", "Ga", "Ga", "Ga", "Ga", "Ga", "P", "P", "P", "P", "P", "Ga", "Ga", "Ga", "Ga", "Ga", "P", "P", "P", "P", "P", "Ga", "Ga", "Ga", "Ga", "Ga", "P", "P", "P", "P", "P", "Ga", "La", "Ga", "Ga", "Ga", "Ga", "P", "P", "P", "P", "La", "La", "La", "La", "Ga", "Ga", "Ga", "Ga", "Ga", "Ga", "Ga", "Ga", "La", "La", "La", "La", "Ga", "Ga", "Ga", "Ga", "Ga", "Ga", "Ga", "Ga", "La", "La", "La", "La"], "cartesian_positions_angstrom": [[-3.101, 5.093, -14.472], [2.74, 7.14, -14.418], [0.762, 3.258, -14.372], [-1.185, 8.965, -14.396], [-3.64, 2.976, -13.33], [2.107, 5.064, -13.294], [-1.823, 6.82, -13.316], [0.111, 1.196, -13.116], [-4.838, 6.18, -11.758], [0.922, 7.852, -11.814], [-0.965, 4.146, -11.747], [-2.861, 9.899, -11.66], [-3.896, 3.563, -11.09], [-1.965, 6.935, -10.999], [1.781, 5.084, -10.963], [-0.088, 1.346, -10.683], [-0.316, 9.532, -9.858], [-2.762, 5.9, -8.947], [2.769, 5.716, -8.863], [-5.441, 5.747, -8.719], [-2.327, 9.629, -8.537], [-1.942, 1.846, -8.88], [-1.909, 3.912, -7.701], [1.983, 7.617, -7.57], [1.954, 3.891, -7.516], [-1.981, 7.615, -7.431], [-5.798, 3.889, -7.356], [0.019, 7.67, -6.16], [-3.788, 3.841, -6.143], [-3.881, 7.694, -6.069], [-0.034, 0.025, -6.077], [-0.014, 3.897, -6.192], [-3.854, 1.927, -4.769], [-3.854, 5.781, -4.769], [-3.854, 9.634, -4.769], [0.0, 1.927, -4.769], [0.0, 5.781, -4.769], [1.927, 5.781, -3.406], [-1.927, 1.927, -3.406], [-1.927, 5.781, -3.406], [-1.927, 9.634, -3.406], [-5.781, 5.781, -3.406], [1.927, 7.708, -2.044], [-1.927, 3.854, -2.044], [-1.927, 7.708, -2.044], [-5.781, 3.854, -2.044], [1.927, 3.854, -2.044], [-3.854, 7.708, -0.681], [0.0, 0.0, -0.681], [0.0, 3.854, -0.681], [0.0, 7.708, -0.681], [-3.854, 3.854, -0.681], [-3.854, 9.634, 0.681], [0.0, 1.927, 0.681], [0.0, 5.781, 0.681], [0.0, 9.634, 0.681], [-3.854, 5.781, 0.681], [-1.927, 5.781, 2.044], [-1.927, 9.634, 2.044], [-5.781, 5.781, 2.044], [1.927, 5.781, 2.044], [-1.927, 1.927, 2.044], [-1.927, 7.708, 3.406], [-5.781, 3.854, 3.406], [1.927, 3.854, 3.406], [1.927, 7.708, 3.406], [-1.927, 3.854, 3.406], [0.0, 3.854, 4.769], [0.0, 7.708, 4.769], [-3.854, 3.854, 4.769], [-3.854, 7.708, 4.769], [-3.854, 11.561, 4.769], [0.046, 5.813, 6.189], [-0.081, 9.611, 6.178], [-3.799, 5.767, 6.087], [-3.886, 9.659, 6.141], [0.008, 1.905, 6.119], [-1.935, 2.055, 7.369], [-5.712, 5.685, 7.394], [-1.908, 5.889, 7.503], [1.978, 5.749, 7.596], [-2.06, 9.589, 7.567], [-5.767, 7.561, 8.722], [-1.949, 3.903, 8.834], [-5.792, 3.882, 8.928], [-1.993, 7.722, 9.01], [2.003, 7.242, 9.511], [0.019, 3.393, 10.036], [0.159, 9.379, 10.072], [-3.884, 4.72, 10.193], [-3.984, 7.271, 10.231], [0.094, 0.84, 10.311], [0.869, 5.562, 10.984], [-4.746, 8.426, 12.303], [-0.81, 6.56, 12.474], [-6.453, 4.276, 12.461], [-2.716, 2.51, 12.622], [-3.654, 5.34, 13.217], [0.161, 3.38, 13.251], [2.166, 7.377, 13.346], [-1.762, 9.245, 13.479], [-4.45, 8.131, 14.701], [-0.499, 6.222, 14.772], [-6.539, 4.394, 14.804], [-2.604, 2.427, 14.913], [-5.775, 6.438, 15.934], [-3.837, 10.236, 15.939], [-1.866, 4.513, 15.961], [0.026, 8.31, 16.011], [1.144, 5.383, 17.225], [-2.717, 7.306, 17.196], [-0.78, 1.512, 17.246], [-4.643, 3.458, 17.217], [0.17, 8.256, 18.49], [-3.639, 10.17, 18.452], [-1.728, 4.415, 18.46], [-5.57, 6.329, 18.459], [-0.778, 6.331, 19.751], [-4.597, 8.258, 19.728], [-2.702, 2.478, 19.705], [-6.541, 4.395, 19.746], [0.185, 3.456, 20.953], [-3.681, 5.371, 20.963], [2.116, 7.311, 20.947], [-1.772, 9.235, 21.012]]}, "structure_relaxed_in_r2scan": {"lattice_angstrom": [[3.854, 7.707, 0.0], [-7.707, 3.854, 0.0], [0.048, -2.85, 36.592]], "species": ["Ga", "Ga", "Ga", "Ga", "Ga", "Ga", "Ga", "Ga", "La", "La", "La", "La", "P", "P", "P", "P", "P", "Ga", "Ga", "Ga", "Ga", "Ga", "P", "P", "P", "P", "P", "Ga", "Ga", "Ga", "Ga", "Ga", "P", "P", "P", "P", "P", "Ga", "Ga", "Ga", "Ga", "Ga", "P", "P", "P", "P", "P", "Ga", "Ga", "Ga", "Ga", "Ga", "P", "P", "P", "P", "P", "Ga", "Ga", "Ga", "Ga", "Ga", "P", "P", "P", "P", "P", "Ga", "Ga", "Ga", "Ga", "Ga", "P", "P", "P", "P", "P", "Ga", "Ga", "Ga", "Ga", "Ga", "P", "P", "P", "P", "P", "Ga", "La", "Ga", "Ga", "Ga", "Ga", "P", "P", "P", "P", "La", "La", "La", "La", "Ga", "Ga", "Ga", "Ga", "Ga", "Ga", "Ga", "Ga", "La", "La", "La", "La", "Ga", "Ga", "Ga", "Ga", "Ga", "Ga", "Ga", "Ga", "La", "La", "La", "La"], "cartesian_positions_angstrom": [[-2.906, 5.187, -14.429], [2.924, 7.214, -14.406], [0.943, 3.311, -14.375], [-0.973, 9.053, -14.368], [-3.592, 3.138, -13.281], [2.232, 5.148, -13.31], [-1.712, 6.959, -13.272], [0.203, 1.311, -13.079], [-4.684, 6.26, -11.793], [1.034, 7.984, -11.824], [-0.864, 4.258, -11.712], [-2.767, 9.977, -11.692], [-3.775, 3.638, -11.013], [-1.896, 6.993, -10.947], [1.889, 5.221, -10.984], [0.051, 1.417, -10.608], [-0.308, 9.576, -9.872], [-2.768, 5.916, -8.963], [2.8, 5.722, -8.86], [-5.479, 5.73, -8.772], [-2.323, 9.625, -8.535], [-1.877, 1.868, -8.875], [-1.911, 3.937, -7.688], [1.987, 7.629, -7.571], [1.963, 3.885, -7.537], [-1.983, 7.614, -7.419], [-5.799, 3.888, -7.363], [0.023, 7.669, -6.166], [-3.797, 3.842, -6.148], [-3.888, 7.69, -6.073], [-0.035, 0.026, -6.085], [0.005, 3.9, -6.2], [-3.854, 1.927, -4.769], [-3.854, 5.781, -4.769], [-3.854, 9.634, -4.769], [0.0, 1.927, -4.769], [0.0, 5.781, -4.769], [1.927, 5.781, -3.406], [-1.927, 1.927, -3.406], [-1.927, 5.781, -3.406], [-1.927, 9.634, -3.406], [-5.781, 5.781, -3.406], [1.927, 7.708, -2.044], [-1.927, 3.854, -2.044], [-1.927, 7.708, -2.044], [-5.781, 3.854, -2.044], [1.927, 3.854, -2.044], [-3.854, 7.708, -0.681], [0.0, 0.0, -0.681], [0.0, 3.854, -0.681], [0.0, 7.708, -0.681], [-3.854, 3.854, -0.681], [-3.854, 9.634, 0.681], [0.0, 1.927, 0.681], [0.0, 5.781, 0.681], [0.0, 9.634, 0.681], [-3.854, 5.781, 0.681], [-1.927, 5.781, 2.044], [-1.927, 9.634, 2.044], [-5.781, 5.781, 2.044], [1.927, 5.781, 2.044], [-1.927, 1.927, 2.044], [-1.927, 7.708, 3.406], [-5.781, 3.854, 3.406], [1.927, 3.854, 3.406], [1.927, 7.708, 3.406], [-1.927, 3.854, 3.406], [0.0, 3.854, 4.769], [0.0, 7.708, 4.769], [-3.854, 3.854, 4.769], [-3.854, 7.708, 4.769], [-3.854, 11.561, 4.769], [0.066, 5.81, 6.195], [-0.042, 9.625, 6.144], [-3.777, 5.768, 6.079], [-3.908, 9.654, 6.152], [0.008, 1.908, 6.093], [-1.886, 1.786, 7.479], [-5.718, 5.615, 7.341], [-1.888, 5.883, 7.5], [1.981, 5.693, 7.661], [-2.026, 9.577, 7.506], [-5.787, 7.451, 8.715], [-1.923, 3.876, 8.725], [-5.735, 3.828, 8.894], [-2.014, 7.715, 8.989], [2.057, 6.948, 9.736], [-0.038, 3.25, 9.996], [0.312, 9.181, 9.88], [-3.745, 4.634, 10.055], [-3.986, 7.19, 10.218], [0.131, 0.7, 10.271], [0.888, 5.3, 11.04], [-4.721, 8.18, 12.361], [-0.819, 6.353, 12.452], [-6.492, 4.198, 12.459], [-2.724, 2.366, 12.494], [-3.712, 5.241, 13.216], [0.111, 3.233, 13.275], [2.117, 7.209, 13.236], [-1.799, 9.095, 13.35], [-4.568, 8.016, 14.736], [-0.614, 6.1, 14.763], [-6.661, 4.275, 14.794], [-2.779, 2.338, 14.8], [-5.687, 6.194, 15.933], [-3.726, 10.027, 15.924], [-1.849, 4.307, 15.911], [0.044, 8.143, 15.959], [1.117, 5.225, 17.219], [-2.744, 7.134, 17.204], [-0.845, 1.372, 17.248], [-4.686, 3.286, 17.226], [0.157, 8.099, 18.437], [-3.729, 10.054, 18.413], [-1.752, 4.248, 18.405], [-5.621, 6.171, 18.412], [-0.834, 6.191, 19.713], [-4.654, 8.111, 19.693], [-2.768, 2.336, 19.687], [-6.582, 4.247, 19.713], [0.138, 3.307, 20.89], [-3.713, 5.211, 20.868], [2.075, 7.151, 20.896], [-1.813, 9.089, 20.912]]}}, {"contact_face": "(10-11)", "contact_strains_percent": [4.5, -5.5], "area_angstrom2": 74.3, "formula": "Ga64La19P45", "electron_barrier_eV": 1.16, "hole_barrier_eV": 1.08, "interface_energy_J_per_m2": 0.1, "rough_electron_barriers_at_the_semiconductors_upper_and_lower_faces_from_the_field_in_its_middle_eV": [1.25, 1.07], "depth_of_the_deepest_atom_whose_bonding_differs_from_the_bulks_angstrom": 4.2, "k_mesh": [4, 4, 1], "largest_force_eV_per_angstrom": 0.04, "relaxation_settled": true, "thickest_mixed_layer_angstrom": 3.0, "contact_atoms": 43, "contact_atoms_over_3.6_angstrom_from_the_semiconductors": 23, "structure_from_the_learned_potential": {"lattice_angstrom": [[3.854, 7.707, 0.0], [-7.707, 3.854, 0.0], [0.302, -0.651, 37.956]], "species": ["Ga", "Ga", "Ga", "La", "La", "La", "Ga", "Ga", "Ga", "Ga", "Ga", "Ga", "La", "La", "La", "P", "P", "P", "P", "P", "La", "Ga", "La", "Ga", "Ga", "Ga", "Ga", "P", "P", "P", "P", "P", "Ga", "Ga", "Ga", "Ga", "Ga", "P", "P", "P", "P", "P", "Ga", "Ga", "Ga", "Ga", "Ga", "P", "P", "P", "P", "P", "Ga", "Ga", "Ga", "Ga", "Ga", "P", "P", "P", "P", "P", "Ga", "Ga", "Ga", "Ga", "Ga", "P", "P", "P", "P", "P", "Ga", "Ga", "Ga", "Ga", "Ga", "P", "P", "P", "P", "P", "Ga", "Ga", "Ga", "Ga", "Ga", "P", "P", "P", "P", "P", "Ga", "Ga", "Ga", "Ga", "Ga", "La", "P", "La", "P", "P", "La", "P", "La", "P", "La", "Ga", "Ga", "Ga", "Ga", "Ga", "Ga", "La", "La", "La", "Ga", "Ga", "Ga", "Ga", "Ga", "Ga", "La", "La", "La", "Ga", "Ga", "Ga"], "cartesian_positions_angstrom": [[1.43, 7.015, -15.885], [-2.452, 5.629, -15.921], [-6.306, 4.366, -15.869], [-3.542, 2.65, -15.477], [-3.612, 9.089, -15.57], [0.222, 3.928, -15.49], [-0.831, 0.942, -15.007], [-4.662, 5.963, -15.088], [-0.842, 7.184, -15.081], [-1.41, 8.693, -13.286], [-1.209, 2.604, -12.962], [-5.39, 7.534, -13.356], [-2.55, 5.757, -12.43], [1.432, 7.082, -12.646], [-6.112, 4.108, -12.637], [-3.669, 2.444, -12.394], [-3.642, 8.928, -12.442], [-0.742, 1.137, -11.036], [-4.304, 5.422, -10.148], [-0.221, 6.289, -10.35], [1.013, 3.572, -10.638], [-3.566, 10.11, -10.244], [-0.395, 9.762, -9.393], [-2.135, 5.816, -8.937], [1.961, 6.005, -8.982], [-0.779, 1.816, -8.714], [-5.898, 5.671, -8.365], [-1.917, 3.779, -7.688], [-1.979, 7.79, -7.645], [-5.759, 3.639, -7.379], [1.939, 7.798, -7.499], [1.909, 4.015, -7.488], [-0.11, 7.706, -6.161], [-3.827, 3.844, -6.104], [-3.808, 7.752, -6.171], [0.015, -0.034, -6.075], [-0.031, 3.875, -6.144], [-3.854, 1.927, -4.769], [-3.854, 5.781, -4.769], [-3.854, 9.634, -4.769], [0.0, 1.927, -4.769], [0.0, 5.781, -4.769], [1.927, 5.781, -3.406], [-1.927, 1.927, -3.406], [-1.927, 5.781, -3.406], [-1.927, 9.634, -3.406], [-5.781, 5.781, -3.406], [1.927, 7.708, -2.044], [-1.927, 3.854, -2.044], [-1.927, 7.708, -2.044], [-5.781, 3.854, -2.044], [1.927, 3.854, -2.044], [-3.854, 7.708, -0.681], [0.0, 0.0, -0.681], [0.0, 3.854, -0.681], [0.0, 7.708, -0.681], [-3.854, 3.854, -0.681], [-3.854, 9.634, 0.681], [0.0, 1.927, 0.681], [0.0, 5.781, 0.681], [0.0, 9.634, 0.681], [-3.854, 5.781, 0.681], [-1.927, 5.781, 2.044], [-1.927, 9.634, 2.044], [-5.781, 5.781, 2.044], [1.927, 5.781, 2.044], [-1.927, 1.927, 2.044], [-1.927, 7.708, 3.406], [-5.781, 3.854, 3.406], [1.927, 3.854, 3.406], [1.927, 7.708, 3.406], [-1.927, 3.854, 3.406], [0.0, 3.854, 4.769], [0.0, 7.708, 4.769], [-3.854, 3.854, 4.769], [-3.854, 7.708, 4.769], [-3.854, 11.561, 4.769], [0.01, 5.771, 6.151], [-0.057, 9.637, 6.141], [-3.795, 5.773, 6.124], [-3.885, 9.642, 6.103], [0.001, 1.93, 6.154], [-1.972, 1.988, 7.47], [-5.714, 5.743, 7.461], [1.94, 5.809, 7.5], [-2.023, 9.596, 7.5], [-1.887, 5.778, 7.544], [-5.483, 7.685, 8.814], [-5.91, 3.826, 8.864], [1.859, 7.79, 8.913], [-1.961, 3.861, 8.919], [-1.885, 7.7, 8.906], [0.278, 3.321, 9.951], [-0.035, 0.869, 10.113], [-4.102, 3.362, 10.22], [-0.091, 8.386, 10.315], [-3.564, 7.47, 10.59], [1.985, 5.794, 11.15], [-4.236, 5.134, 11.958], [-1.69, 3.761, 11.977], [-0.596, 6.623, 12.106], [-0.777, 0.6, 12.366], [-2.923, 7.325, 13.733], [-1.78, 10.074, 13.838], [-6.482, 5.893, 13.851], [2.238, 4.896, 13.913], [0.72, 8.468, 14.022], [-4.031, 10.653, 14.224], [-3.83, 3.941, 14.237], [-0.144, 5.173, 14.269], [-4.408, 5.427, 16.297], [-0.579, 6.696, 16.354], [-0.615, 0.396, 16.363], [-1.713, 3.726, 16.647], [-1.766, 10.222, 16.808], [2.137, 5.096, 16.83], [-6.688, 5.912, 17.067], [-2.862, 7.136, 17.075], [0.957, 8.439, 17.152], [0.582, 3.289, 19.214], [-3.287, 8.41, 19.207], [-3.292, 1.995, 19.245], [-0.56, 0.326, 19.602], [-4.417, 5.425, 19.568], [-0.582, 6.726, 19.589], [2.141, 4.998, 20.02], [-1.717, 10.119, 20.01], [-1.708, 3.703, 19.94]]}, "structure_relaxed_in_r2scan": {"lattice_angstrom": [[3.854, 7.707, 0.0], [-7.707, 3.854, 0.0], [0.32, -0.65, 38.012]], "species": ["Ga", "Ga", "Ga", "La", "La", "La", "Ga", "Ga", "Ga", "Ga", "Ga", "Ga", "La", "La", "La", "P", "P", "P", "P", "P", "La", "Ga", "La", "Ga", "Ga", "Ga", "Ga", "P", "P", "P", "P", "P", "Ga", "Ga", "Ga", "Ga", "Ga", "P", "P", "P", "P", "P", "Ga", "Ga", "Ga", "Ga", "Ga", "P", "P", "P", "P", "P", "Ga", "Ga", "Ga", "Ga", "Ga", "P", "P", "P", "P", "P", "Ga", "Ga", "Ga", "Ga", "Ga", "P", "P", "P", "P", "P", "Ga", "Ga", "Ga", "Ga", "Ga", "P", "P", "P", "P", "P", "Ga", "Ga", "Ga", "Ga", "Ga", "P", "P", "P", "P", "P", "Ga", "Ga", "Ga", "Ga", "Ga", "La", "P", "La", "P", "P", "La", "P", "La", "P", "La", "Ga", "Ga", "Ga", "Ga", "Ga", "Ga", "La", "La", "La", "Ga", "Ga", "Ga", "Ga", "Ga", "Ga", "La", "La", "La", "Ga", "Ga", "Ga"], "cartesian_positions_angstrom": [[1.366, 7.153, -16.018], [-2.494, 5.8, -16.058], [-6.337, 4.465, -15.973], [-3.553, 2.656, -15.487], [-3.616, 9.07, -15.548], [0.228, 3.911, -15.538], [-0.824, 0.887, -14.994], [-4.646, 5.911, -15.034], [-0.81, 7.122, -14.98], [-1.422, 8.786, -13.343], [-1.25, 2.582, -13.013], [-5.39, 7.581, -13.377], [-2.579, 5.736, -12.434], [1.435, 7.058, -12.601], [-6.119, 4.138, -12.68], [-3.662, 2.475, -12.381], [-3.623, 8.873, -12.417], [-0.717, 1.174, -11.053], [-4.325, 5.34, -10.113], [-0.251, 6.227, -10.364], [1.039, 3.534, -10.648], [-3.578, 10.141, -10.273], [-0.404, 9.832, -9.428], [-2.146, 5.818, -8.912], [1.944, 6.018, -8.997], [-0.802, 1.802, -8.706], [-5.922, 5.645, -8.334], [-1.91, 3.789, -7.663], [-1.977, 7.814, -7.658], [-5.776, 3.61, -7.359], [1.928, 7.795, -7.496], [1.925, 4.01, -7.503], [-0.109, 7.713, -6.17], [-3.826, 3.836, -6.11], [-3.804, 7.752, -6.177], [-0.004, -0.038, -6.07], [-0.012, 3.881, -6.153], [-3.854, 1.927, -4.769], [-3.854, 5.781, -4.769], [-3.854, 9.634, -4.769], [0.0, 1.927, -4.769], [0.0, 5.781, -4.769], [1.927, 5.781, -3.406], [-1.927, 1.927, -3.406], [-1.927, 5.781, -3.406], [-1.927, 9.634, -3.406], [-5.781, 5.781, -3.406], [1.927, 7.708, -2.044], [-1.927, 3.854, -2.044], [-1.927, 7.708, -2.044], [-5.781, 3.854, -2.044], [1.927, 3.854, -2.044], [-3.854, 7.708, -0.681], [0.0, 0.0, -0.681], [0.0, 3.854, -0.681], [0.0, 7.708, -0.681], [-3.854, 3.854, -0.681], [-3.854, 9.634, 0.681], [0.0, 1.927, 0.681], [0.0, 5.781, 0.681], [0.0, 9.634, 0.681], [-3.854, 5.781, 0.681], [-1.927, 5.781, 2.044], [-1.927, 9.634, 2.044], [-5.781, 5.781, 2.044], [1.927, 5.781, 2.044], [-1.927, 1.927, 2.044], [-1.927, 7.708, 3.406], [-5.781, 3.854, 3.406], [1.927, 3.854, 3.406], [1.927, 7.708, 3.406], [-1.927, 3.854, 3.406], [0.0, 3.854, 4.769], [0.0, 7.708, 4.769], [-3.854, 3.854, 4.769], [-3.854, 7.708, 4.769], [-3.854, 11.561, 4.769], [0.007, 5.771, 6.144], [-0.061, 9.635, 6.139], [-3.786, 5.772, 6.121], [-3.888, 9.643, 6.102], [0.002, 1.93, 6.151], [-1.975, 1.99, 7.475], [-5.705, 5.754, 7.456], [1.931, 5.807, 7.495], [-2.029, 9.582, 7.506], [-1.883, 5.768, 7.56], [-5.479, 7.691, 8.806], [-5.897, 3.829, 8.839], [1.841, 7.784, 8.9], [-1.925, 3.849, 8.936], [-1.903, 7.692, 8.913], [0.33, 3.327, 10.037], [-0.043, 0.855, 10.061], [-4.086, 3.382, 10.199], [-0.112, 8.398, 10.32], [-3.591, 7.482, 10.61], [1.974, 5.774, 11.15], [-4.225, 5.231, 11.882], [-1.703, 3.818, 11.986], [-0.582, 6.682, 12.125], [-0.772, 0.626, 12.322], [-2.908, 7.359, 13.76], [-1.757, 10.116, 13.845], [-6.478, 5.968, 13.792], [2.262, 4.935, 13.925], [0.724, 8.544, 13.981], [-4.017, 10.689, 14.201], [-3.833, 4.002, 14.261], [-0.114, 5.232, 14.292], [-4.413, 5.497, 16.278], [-0.572, 6.754, 16.353], [-0.616, 0.456, 16.32], [-1.725, 3.784, 16.698], [-1.77, 10.278, 16.787], [2.125, 5.144, 16.811], [-6.675, 5.907, 17.096], [-2.845, 7.147, 17.125], [0.989, 8.436, 17.199], [0.564, 3.386, 19.156], [-3.305, 8.532, 19.162], [-3.304, 2.099, 19.209], [-0.562, 0.346, 19.596], [-4.42, 5.454, 19.573], [-0.574, 6.739, 19.588], [2.177, 4.926, 20.122], [-1.683, 10.077, 20.091], [-1.674, 3.673, 20.039]]}}], "notes_on_the_results": {"notes": ["in all of its cells the two crystals have mixed, so the interface isn't abrupt: the barrier there is that of the mixed layer found, and not of the contact's own crystal and face, and the interface energy includes the heat of that reaction, as far as this thin cell and short search let it go", "the search could add or remove atoms at the chemical potentials given, as if from a reservoir, and the interface energy includes what that gained; had the two crystals been their only source, with pure elements left over, the same cells would give 1.10 J/m², or less if those elements reacted in turn"]}, "run_times": ["structure search with the learned potential PET-MAD, 2 runs (125 to 128 atoms): 429 to 730 s each on 16 vCPUs (AMD EPYC).", "r²SCAN relaxation in our DFT code, 2 runs (125 to 128 atoms): 227 to 1,299 s each on 16 vCPUs (AMD EPYC, Intel Xeon).", "r²SCAN single point in our DFT code (125 atoms): 1,227 s on 16 vCPUs (Intel Xeon).", "r²SCAN single point in our DFT code (128 atoms): 160 s on 16 vCPUs (AMD EPYC)."]}